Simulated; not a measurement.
{"fragment": "AlH2(N(CH3)3)", "formula": "AlC3H11N", "face": "CoAl(110)", "about": "Part of a network of reactions for the thermal atomic layer deposition of CoAl on itself. The slab was cut from the crystal at rev-vdW-DF2's lattice (a = 2.839 Å), and is 6.2 Å thick, with its lowest 50% of atoms held and Al and Co outermost. It's the face that NiAl and RhAl have lowest in rev-vdW-DF2, and its surface energy is 5% above that of CoAl's own lowest, (210), at the middle of the film's range of chemical potentials. In rev-vdW-DF2's tests of this slab with Cl, CO and an adatom, a finer k-mesh than the energies' moved an energy of adsorption by up to 0.02 eV (0.8%), a wider cell (where the site was the same) by 0.006 eV (0.3%), and more held layers by 0.04 eV (1.9%), where the percentages are of those energies' mean size. The clean slab has no moment in rev-vdW-DF2, but r²SCAN+rVV10 has a magnetic state that is 41 meV an atom lower, which isn't used.", "method": "Plane-wave PAW DFT. rev-vdW-DF2 made the structures and vibrations, from starts that learned potentials proposed, and r²SCAN+rVV10, optB88-vdW and RPBE are single points on those structures. optB88-vdW is close kin to rev-vdW-DF2, so their agreement shows little, and RPBE has no dispersion, so it binds large fragments too weakly. A star marks what is adsorbed. Each fragment is alone in its cell on a clean face, where a film that grows is crowded and rough. Energies are electronic, with no zero-point energy unless they say so. The slab is Al32Co32, with its lowest 32 atoms held, in a cell of 0.91 nm² by 25 Å, with a dipole correction. Its k-mesh is 2×2 shifted for structures and 3×3 shifted for energies, which are extrapolated from a Gaussian smearing of 0.2 eV. Each energy had a search for lower electronic states. rev-vdW-DF2's also tested for a magnet, and the other methods have spin only where it found one. Free molecules and solids were relaxed in rev-vdW-DF2 too, in cells and meshes of their own, and each method has one cutoff for them and the slab. Atoms count as bonded within 1.22 times the sum of their covalent radii plus 0.1 Å, and hollows of different stacking aren't told apart. Wavenumbers are with the slab held still, so by the reduced mass the stretch of a bond to one of its atoms is too low, by up to about half where that atom is much the lighter.", "search": "The learned potential PET-MAD relaxed 112 starts, which were made by docking it at random sites. It then tried 96 changes to the lowest. Another learned potential relaxed 144 more starts. DFT relaxed 4 of the proposed structures.", "known_errors": ["Against 9 binding energies of H, O and small molecules on Ru, Rh and Ir, derived from measurements, the mean absolute error was 0.33 eV (29% of the mean size) in rev-vdW-DF2, 0.49 (43%) in r²SCAN+rVV10, 0.33 (29%) in optB88-vdW and 0.29 (25%) in RPBE. In rev-vdW-DF2, all of them were too strong. RPBE's error is mostly that of NH₃ and two alkanes, which it binds too weakly or not at all. In rev-vdW-DF2, 7 differences between them of over 0.2 eV (0.61 on average) were 25% off, and 100% had the right sign. So rev-vdW-DF2 missed our pass mark (0.2 eV and 25%, with differences under 50% off and 85% right in sign). Trends between faces are barely tested. No measured case had a halogen, a precursor or a large ligand, or was on Mo or a compound.", "In all 26 whole reactions that were checked against tabulated enthalpies (of metal halides, carbonyls and RuO₄), all four methods put the way from the gaseous precursor to the film too far uphill, by a mean 1.6 to 1.9 eV a molecule (47% to 57% of the mean size). Their spread doesn't show this error, and how it's shared among the steps is unknown.", "A random 75 early fragments were searched again, about three times as hard and from another seed. In rev-vdW-DF2 that found a state over 0.1 eV lower (3% of a mean formation energy) in 6 of them, by at most 0.8 eV. The larger ones among them had had about 50 to 65 starts on PET-MAD, where later ones have 112."], "first_starts_that_became_something_else_on_PET-MAD": {"AlH(N(CH3)3)* + H*": 12, "Al(N(CH3)3)* + 2 H*": 8}, "formation_energy_eV": {"reaction": "Al(solid) + 3 CH4(g) + NH3(g) → AlH2(N(CH3)3)* + 2 H2(g)", "rev-vdW-DF2": -0.25, "r²SCAN+rVV10": -0.42, "optB88-vdW": -0.25, "RPBE": 1.39, "range": "1.81 eV, 313% of their mean size (0.17 eV without RPBE)", "signs": "differ, but only by RPBE's"}, "in_rev-vdW-DF2": {"bonded": "Al to 2 Al and 2 Co; H to 1 Co (×2)", "bonds_to_the_slab_Å": {"Al1–Co(s)": [2.23, 2.24], "Al1–Al(s)": [2.68, 2.76], "H15–Co(s)": [1.55], "H16–Co(s)": [1.55]}, "own_bonds_Å": {"Al1–N6": 2.0, "C2–N6": 1.49, "N6–C7": 1.49, "N6–C11": 1.49, "Al1–H15": 1.94, "Al1–H16": 1.95}, "bader_charge_e": 0.69, "bader_charges_e": {"Al1": 1.56, "C2": 0.28, "N6": -1.16, "C7": 0.27, "C11": 0.27}, "work_function_eV": {"clean": 5.0, "with_it": 2.33}, "d_band_centre_of_the_bonded_atoms_when_clean_eV": -0.72, "largest_move_of_a_slab_atom_Å": 0.16, "wavenumbers_cm-1": "35 46 56 122 154 182 212 241 269 280 292 295 308 405 409 413 531 553 589 795 969 976 1037 1085 1085 1222 1224 1226 1395 1396 1425 1431 1432 1435 1452 1457 1462 1701 1720 2925 2929 2933 3008 3011 3012 3035 3040 3045", "structure_Å": "Al1 0.00 0.00 1.60; C2 -1.40 -0.58 4.05; H3 -1.26 -1.64 3.81; H4 -2.30 -0.22 3.52; H5 -1.52 -0.45 5.13; N6 -0.22 0.20 3.58; C7 -0.42 1.64 3.90; H8 -0.55 1.77 4.98; H9 0.46 2.22 3.56; H10 -1.30 2.01 3.36; C11 1.02 -0.30 4.24; H12 1.17 -1.36 3.98; H13 0.94 -0.19 5.33; H14 1.89 0.27 3.87; H15 1.21 1.50 1.41; H16 -1.03 -1.65 1.40; Al(s) -1.67 1.18 -0.12; Al(s) 1.78 -1.25 -0.09; Co(s) 0.91 1.17 -0.07; Co(s) -0.79 -1.24 -0.08"}, "run_times": ["a search for a fragment's poses with the learned potential PET-MAD (80 atoms): 655 s on 16 vCPUs (AMD EPYC).", "relaxations with a learned potential, and not DFT (80 atoms): 28 s on one shared H100.", "rev-vdW-DF2 relaxation of a slab, 5 runs (64 to 80 atoms): 17 to 264 s each on 16 vCPUs (AMD EPYC).", "rev-vdW-DF2 single point on a slab, with a search for lower electronic states, 3 runs (64 to 80 atoms): 11 to 421 s each on 16 vCPUs (AMD EPYC).", "r²SCAN+rVV10 single point on a slab, with a search for lower electronic states, 2 runs (64 to 80 atoms): 66 to 96 s each on 16 vCPUs (AMD EPYC).", "optB88-vdW single point on a slab, with a search for lower electronic states, 2 runs (64 to 80 atoms): 23 to 44 s each on 16 vCPUs (AMD EPYC).", "RPBE single point on a slab, with a search for lower electronic states, 2 runs (64 to 80 atoms): 18 to 34 s each on 16 vCPUs (AMD EPYC).", "rev-vdW-DF2 force constants of an adsorbate by finite differences in the DFT code, 3 runs (80 atoms): 457 to 539 s each on 16 vCPUs (AMD EPYC)."]}